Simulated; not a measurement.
{"formula": "Hf4ZnC2Sb", "space_group": "P-6m2", "property": "electric field gradients and quadrupole couplings", "method": {"name": "r²SCAN", "program": "dft", "known_error": "In our tests on 74 crystals, 83 quadrupole couplings of various elements lay typically 10% from the measured ones, and within 25% four times in five, though small ones can be far off."}, "notes": ["The gradients are for atoms at rest. Vzz is the tensor's principal value of largest size. A coupling is the size of eQVzz/h, for the isotope's tabulated quadrupole moment Q (Stone, IAEA, INDC(NDS)-0833, 2021). A site's number counts its element's sites in the structure's order.", "Spin–orbit coupling is left out, which can move the gradients at and beside Hf and Sb. In our tests it moved some heavy elements' by next to nothing, and Bi's in Bi₂Se₃ by over half."], "caution": "Some of these results are doubtful; see the notes after them.", "structure": {"cell": {"a": 3.328, "c": 13.992}, "sites": [["Hf", "2g", 0, 0, 0.3356], ["Hf", "2h", "1/3", "2/3", 0.1597], ["Zn", "1a", 0, 0, 0], ["C", "2i", "2/3", "1/3", 0.2482], ["Sb", "1d", "1/3", "2/3", 0.5]], "relaxed_in": "r²SCAN", "starting_structure": "a calculated one from the Open Quantum Materials Database"}, "values": {"sites": {"Hf1": {"Vzz_1e21_V_per_m2": 8.95, "asymmetry": 0.0, "isotope": "177Hf", "quadrupole_coupling_size_MHz": 729, "highest_NQR_line_MHz": 156}, "Hf2": {"Vzz_1e21_V_per_m2": 9.85, "asymmetry": 0.0, "isotope": "177Hf", "quadrupole_coupling_size_MHz": 803, "highest_NQR_line_MHz": 172}, "Zn": {"Vzz_1e21_V_per_m2": -12.0, "asymmetry": 0.0, "isotope": "67Zn", "quadrupole_coupling_size_MHz": 35.4, "highest_NQR_line_MHz": 10.6}, "C": {"Vzz_1e21_V_per_m2": 0.12, "asymmetry": 0.0}, "Sb": {"Vzz_1e21_V_per_m2": -21.9, "asymmetry": 0.0, "Vzz_axis": "along c", "isotope": "121Sb", "quadrupole_coupling_size_MHz": 288, "highest_NQR_line_MHz": 86.4}}}, "ground_state": {"method": "r²SCAN", "program": "dft", "energy_above_hull_meV_per_atom": 81, "magnetic_order": "none"}, "notes_on_the_results": {"notes": ["By Löwdin's projections, Sb's p orbital along the axis of Vzz holds 1.32 electrons, and the two across it 1.09 each on average. These counts move charge from anions to cations, so they compare only between sites with like neighbours, and to about 0.03 electron. In our tests such counts followed large changes of a gradient, but not always those of about 10%.", "At Hf1, Hf2, Zn and C, a coarser mesh of k-points may change the gradient by up to a quarter, or by 0.04 × 10²¹ V/m² where it is small."]}, "run_times": {"this_property": ["r²SCAN single point with electric field gradients (8 atoms, 3,750 k-points): 18 s on 16 vCPUs (AMD EPYC).", "r²SCAN single point with electric field gradients (8 atoms, 1,805 k-points): 47 s on 4 vCPUs (AMD EPYC).", "r²SCAN single point (8 atoms, 900 k-points): 42 s on 4 vCPUs (AMD EPYC).", "Together these used 11 vCPU-minutes."]}}